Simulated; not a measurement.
{"formula": "UB2", "space_group": "P6/mmm", "property": "relaxed structure and ground state", "method": {"name": "LAK", "program": "VASP 6.6.1", "in_general": "The crystal is relaxed with density functional theory in VASP, a plane-wave PAW code, using LAK, a meta-GGA functional, with spin. DFT starts from a learned potential's guess (PET-MAD or PET-OMat) where that lies near the starting structure, and from the starting structure too where the guess goes far. A few collinear magnetic orders are tried wherever a moment survives, and the relaxation keeps the starting symmetry unless such an order lowers it. All this is at 0 K, for perfectly ordered crystals, without zero-point energy, spin–orbit coupling, a Hubbard U or long-range dispersion forces. VASP gives the energies, forces and stresses, and our own optimiser moves the atoms and the cell, with the stress corrected for the finite cutoff.", "caveats": ["The moments on uranium are the spins alone, without the orbital moment, which opposes the spin and is usually as large or larger. The real moments on uranium, and their order, may be quite different, and in many such metals they vanish.", "Spin–orbit coupling, which is left out, splits the 5f bands of uranium, and DFT can miss strong correlation in them, so the real states at the Fermi level may be quite different."]}, "notes": ["The moments on uranium are the spins alone, without the orbital moment, which opposes the spin and is usually as large or larger. The real moments on uranium, and their order, may be quite different, and in many such metals they vanish.", "Uranium has no stable isotope, so this crystal is radioactive."], "structure": {"cell": {"a": 3.111, "c": 4.088}, "sites": [["U", "1a", 0, 0, 0], ["B", "2d", "1/3", "2/3", 0.5]], "relaxed_in": "LAK", "starting_structure": "a measured one from the Crystallography Open Database", "before_relaxation": {"space_group": "P6/mmm", "cell": {"a": 3.13, "c": 3.989}, "sites": [["U", "1a", 0, 0, 0], ["B", "2d", "1/3", "2/3", 0.5]]}}, "values": {"volume_Å3_per_atom": 11.42, "density_g_per_cm3": 12.59, "formation_energy_eV_per_atom": -0.611, "band_gap_eV": 0.0, "magnetic_order": "ferromagnetic", "net_spin_moment_μB_per_formula_unit": 1.5, "largest_atomic_spin_moment_μB": 1.27}, "measured": ["Measured at an unlisted temperature: a = 3.130 Å and c = 3.989 Å (Toth et al., Monatshefte für Chemie - Chemical Monthly, 1961; COD 1510847). The relaxed volume is 1.2% larger."], "notes_on_the_results": {"notes": ["Relaxed UB₂: space group P6/mmm, 3 atoms in the primitive cell, 11.42 Å³ per atom, 12.59 g/cm³", "Neighbours: U has 12 B at 2.72 Å and 6 U at 3.11 Å. B has 3 B at 1.80 Å and 6 U at 2.72 Å.", "Formation energy: −0.611 eV per atom, from distorted γ-U (space group Fmmm, antiferromagnetic in LAK, unlike the real metal; LAK puts this form 40 meV per atom lower than α-U) and α-rhombohedral B (space group R-3m).", "Magnetism: ferromagnetic, with a net moment of 1.50 μB per formula unit (μ₀M = 0.511 T). The moments within atomic spheres, whose radii are about 0.4 of each atom's shortest bond and so grow with it, are U 1.27, B −0.04 μB.", "This is the lowest state found from nine collinear starts. On the structure relaxed from parallel spins, rougher runs with fewer k-points give the states these energies in meV per U, by the share of U–U pairs that are opposed: parallel, 0; none at 3.11 Å and all at 4.10 Å, +3.4; 1/3 at 3.11 Å and none at 4.10 Å, +51; 2/3 at 3.11 Å and none at 4.10 Å, +53. With each relaxed and with the full k-points, the best other state lies 7.6 meV per U higher. The list leaves out further states, from +55 up.", "Band gap (LAK): none, so it is a metal. The density of states at the Fermi level, averaged over about 0.1 eV, is 0.56 per eV per atom. Its spin polarisation is 39%, in favour of the majority spin. Spin–orbit coupling, which is left out, splits the 5f bands of uranium, and DFT can miss strong correlation in them, so the real states at the Fermi level may be quite different."]}, "run_times": {"this_calculation": ["VASP, LAK single point, 14 runs: from 25 s (3 atoms, 180 k-points, spin-polarised, light settings) to 8.2 min (12 atoms, 288 k-points, spin-polarised, light settings) on 4 vCPUs (AMD EPYC), summing to 55 min.", "The learned potential PET-OMat, finite-difference Hessian to precondition DFT's relaxation, 7 runs: from 8 s (3 atoms) to 14 s (6 atoms) on 4 vCPUs (AMD EPYC), summing to 76 s.", "VASP, LAK relaxation, 2 runs (3 atoms, 800 k-points, spin-polarised): 3.5 min (4 steps) and 7.1 min (3 steps) on 4 vCPUs (AMD EPYC).", "VASP, LAK relaxation, 6 runs (spin-polarised): from 2.6 min (6 atoms, 280 k-points, 4 steps) to 6.5 min (6 atoms, 2,023 k-points, 3 steps) on 16 vCPUs, summing to 26 min.", "VASP, LAK single point with band energies (3 atoms, 4,046 k-points, bands at 255 k-points, spin-polarised): 3.1 min on 16 vCPUs (AMD EPYC).", "Together these used 12 vCPU-hours."]}}